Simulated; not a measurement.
{"formula": "SiC", "space_group": "P6_3mc", "property": "surface energy and band edges", "of": {"face": "(1 0 -1 0)", "termination": "SiC, with Si2C2 at 0.89 Å beneath it as cut"}, "method": {"name": "r²SCAN on a slab, with HSE06 for the band edges that are marked so", "program": "our DFT code", "known_error": "In our tests on ten faces, ionisation energies were on average 0.4 eV off in HSE06 and 0.8 in r²SCAN, and up to 1.1 and 1.7 too low (MgO), and seven faces' affinities 0.3 and 0.4 eV off on average, and up to 0.9 and 1.2; the surface energy is untested."}, "notes": ["The band edges are the crystal's own, and leave out the face's states in the gap.", "The cut breaks 12.9 Si–C (1.88 to 1.89 Å) bonds per nm², for the two new faces together.", "The slab is bare and stoichiometric. A learned potential (PET-OMat) chose its cut and starting positions, from which r²SCAN relaxed it, with its middle held. A reconstruction may have been missed.", "The remaining notes are on the crystal's structure and ground state.", "A crystal with this formula and space group has been made, but this one began from another, predicted structure, and needn't have the same arrangement of atoms.", "The gap in r²SCAN is typically 20 to 30% too narrow, by our tests."], "caution": "Some of these results are doubtful; see the notes after them.", "structure": {"cell": {"a": 3.078, "c": 10.076}, "sites": [["Si", "2a", 0, 0, 0], ["Si", "2b", "1/3", "2/3", 0.25], ["C", "2a", 0, 0, 0.1874], ["C", "2b", "1/3", "2/3", 0.4381]], "relaxed_in": "r²SCAN", "starting_structure": "a calculated one from the Alexandria database", "slab": {"atoms": 48, "thickness_A": 16.0, "surface_cell": {"a": 3.08, "b": 10.08, "gamma": 90.0}}}, "values": {"surface_energy_J_per_m2": 3.19, "ionisation_energy_eV": 5.88, "electron_affinity_eV": 3.28, "ionisation_energy_hse06_eV": 6.19, "electron_affinity_hse06_eV": 3.05, "gap_at_face_eV": 0.91, "filled_surface_states_above_valence_top_eV": 0.66, "empty_surface_states_below_conduction_bottom_eV": 1.03, "tensile_surface_stress_averaged_over_directions_N_per_m": -0.1, "outer_atoms_move_out_from_slab_middle_A": {"Si": -0.18, "C": -0.13}}, "measured": ["Measured on SiC (4H, P63mc): electron affinity 3.2 eV.", "Measured on SiC (4H, P63mc): electron affinity 3.8 eV (approximate value).", "Measured on SiC (4H, P63mc): electron affinity 3.1 eV.", "Measured on SiC (phase not stated): ionisation energy 6.46 eV (p-type; sum of electron affinity and band gap).", "Measured on SiC (cubic, F-43m): ionisation energy 7 eV (photoemission threshold).", "Measured on SiC (phase not stated): mean surface energy 2.8 J/m² (ceramic).", "Measured on SiC (hexagonal, P63mc): mean surface energy 3 J/m²."], "ground_state": {"method": "r²SCAN", "program": "our DFT code", "energy_above_hull_meV_per_atom": 0, "magnetic_order": "none"}, "notes_on_the_results": {"notes": ["Those states suggest that broken Si–C bonds are left dangling, and a face that rebonds can have a far lower energy and other band edges.", "The remaining notes are on the crystal's structure and ground state.", "Another structure of this formula is level with the crystal within the error of its estimate. The estimate rests on a stored DFT result in VASP's r²SCAN, shifted by a fit to the scale of our DFT code's r²SCAN. Only the shift depends on a structure that a learned potential relaxed."]}, "run_times": {"this_property": ["The learned potential PET-OMat, first guess at the structure, which DFT may not use (8 atoms): 12 s on 4 vCPUs (AMD EPYC).", "The learned potential PET-OMat, screening and relaxations of candidate slabs, 5 runs (at most 128 atoms): from 30 s (1 face) to 6.2 min (14 faces) on 16 vCPUs (AMD EPYC), summing to 11 min.", "Our DFT code, r²SCAN relaxation in a fixed cell, 4 runs (cell with vacuum): from 32 s (32 atoms, 12 k-points, 5 steps) to 71 s (88 atoms, 8 k-points, 4 steps) on 16 vCPUs (AMD EPYC), summing to 3.1 min.", "Our DFT code, r²SCAN single point, 14 runs: from 1 s (8 atoms, 147 k-points) to 68 s (8 atoms, 2,808 k-points) on 4 vCPUs (AMD EPYC), summing to 4.0 min.", "Our DFT code, r²SCAN single point, 12 runs: from 12 s (24 atoms, 324 k-points, cell with vacuum) to 5.8 min (96 atoms, 54 k-points, cell with vacuum) on 16 vCPUs (AMD EPYC), summing to 17 min.", "Our DFT code, r²SCAN single point with band energies, 2 runs (cell with vacuum): 69 s (48 atoms, 30 k-points, bands at 23 k-points) and 73 s (88 atoms, 8 k-points, bands at 18 k-points) on 16 vCPUs.", "Our DFT code, r²SCAN single point with band energies, 2 runs (8 atoms, bands at 1 k-point): 2 s (192 k-points) and 2 s (98 k-points) on 4 vCPUs (AMD EPYC).", "Our DFT code, HSE06 single point, 3 runs: from 10 s (8 atoms, 192 k-points) to 6.9 min (56 atoms, 6 k-points, cell with vacuum) on 16 vCPUs, summing to 10 min.", "Together these used 12 vCPU-hours.", "These runs were for 7 cuts of its faces together."]}}